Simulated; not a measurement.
{"formula": "Sc3CrO6", "space_group": "R-3", "property": "relaxed structure and ground state", "method": {"name": "LAK", "program": "VASP 6.6.1", "in_general": "The crystal is relaxed with density functional theory in VASP, a plane-wave PAW code, using LAK, a meta-GGA functional, with spin. DFT starts from a learned potential's guess (PET-MAD or PET-OMat) where that lies near the starting structure, and from the starting structure too where the guess goes far. A few collinear magnetic orders are tried wherever a moment survives, and the relaxation keeps the starting symmetry unless such an order lowers it. All this is at 0 K, for perfectly ordered crystals, without zero-point energy, spin–orbit coupling, a Hubbard U or long-range dispersion forces. VASP gives the energies, forces and stresses, and our own optimiser moves the atoms and the cell, with the stress corrected for the finite cutoff."}, "values": {"volume_Å3_per_atom": 11.61, "density_g_per_cm3": 4.05, "formation_energy_eV_per_atom": -3.534, "band_gap_eV": 3.2, "least_direct_gap_eV": 3.2, "magnetic_order": "ferromagnetic", "net_spin_moment_μB_per_formula_unit": 3.0, "largest_atomic_spin_moment_μB": 2.47}, "structure": {"cell": {"a": 8.836, "c": 10.304}, "sites": [["Sc", "18f", 0.0423, 0.2669, 0.2054], ["Cr", "3a", 0, 0, 0], ["Cr", "3b", 0, 0, 0.5], ["O", "18f", 0.0249, 0.2089, 0.4009], ["O", "18f", 0.0272, 0.1866, 0.8783]], "relaxed_in": "LAK", "starting_structure": "a calculated one from the Alexandria database", "before_relaxation": {"space_group": "R-3", "cell": {"a": 8.86, "c": 10.345}, "sites": [["Sc", "18f", 0.0423, 0.267, 0.2058], ["Cr", "3a", 0, 0, 0], ["Cr", "3b", 0, 0, 0.5], ["O", "18f", 0.025, 0.2104, 0.4011], ["O", "18f", 0.0273, 0.1868, 0.8772]]}}, "notes_on_the_results": {"notes": ["Relaxed Sc₃CrO₆: space group R-3, 20 atoms in the primitive cell, 11.61 Å³ per atom, 4.05 g/cm³", "Neighbours: Sc has 6 O at 2.07 to 2.19 Å. Cr1 has 6 O at 1.99 Å [CrO₆ octahedron, angles 84 to 96°]. Cr2 has 6 O at 2.02 Å [CrO₆ octahedron, angles 83 to 97°]. O1 has 1 Cr at 2.02 Å and 3 Sc (1 at 2.07 and 2 at 2.19 Å). O2 has 1 Cr at 1.99 Å and 3 Sc (1 at 2.11, 1 at 2.12 and 1 at 2.15 Å). The shortest Sc–Cr distance is 3.05 Å and Sc–Sc 3.25 Å.", "Formation energy: −3.534 eV per atom, from hcp Sc (space group P6_3/mmc, ferromagnetic in LAK, unlike the real metal), antiferromagnetic bcc Cr (space group Im-3m) and O₂ molecules.", "Magnetism: undecided, since the lowest states are too close to rank with confidence. One has a net moment of 1.5 μB per formula unit, and the results here are for another, which is ferromagnetic, with a net moment of 3.00 μB per formula unit (μ₀M = 0.301 T). The moments within atomic spheres, whose radii are about 0.4 of each atom's shortest bond and so grow with it, are Cr1 2.42, Cr2 2.47 μB.", "No state is clearly lower than this one, of those found from eight collinear starts. On the structure relaxed from parallel spins, rougher runs with fewer k-points give the states these energies in meV per Cr, by the share of pairs that are opposed: half of Cr1–Cr2 at 5.15 Å, half at 5.38 Å and none of Cr2–Cr2 at 6.15 Å, −9.4; none of Cr1–Cr2 at 5.15 Å, 2/3 at 5.38 Å and 2/3 of Cr2–Cr2 at 6.15 Å, −7.4; all of Cr1–Cr2 at 5.15 Å, 1/3 at 5.38 Å and 2/3 of Cr2–Cr2 at 6.15 Å, −7.3; parallel, 0. With the full k-points, and relaxed only where that promised a gain, the best other state lies 1.7 meV per Cr lower. That is within these runs' error, and here parallel spins are shown. The gap depends on the order: in LAK and on the same k-points, the other state, with a net moment of 1.5 μB per formula unit, has a gap that is 0.08 eV wider. The list leaves out further states, from −6.3 up.", "Band gap (LAK): 3.20 eV, direct, at a point near k = (0.5, 0.5, 0). Both edges belong to the majority spin. Here k is in the reciprocal axes of the conventional cell."]}, "run_times": {"this_calculation": ["The learned potential PET-OMat, first guess at the structure, which DFT may not use (20 atoms): 12 s on 4 vCPUs (AMD EPYC).", "VASP, LAK single point, 6 runs (light settings): from 5.0 min (20 atoms, 3×3×3 k-mesh, spin-polarised) to 62 min (20 atoms, 3×3×3 k-mesh) on 4 vCPUs, summing to 1.7 h.", "VASP, LAK single point, 6 runs (spin-polarised): from 6.6 min (20 atoms, 108 k-points) to 35 min (80 atoms, 4 k-points, light settings) on 16 vCPUs (AMD EPYC), summing to 81 min.", "VASP, LAK single point, 4 runs (spin-polarised): from 72 min (40 atoms, 64 k-points) to 3.6 h (80 atoms, 24 k-points) on 32 vCPUs, summing to 9.8 h.", "The learned potential PET-OMat, finite-difference Hessian to precondition DFT's relaxation (20 atoms): 12 s on 4 vCPUs (AMD EPYC).", "VASP, LAK relaxation (20 atoms, 3×3×3 k-mesh, spin-polarised, 3 steps): 7.9 min on 16 vCPUs (AMD EPYC).", "VASP, LAK single point with band energies (20 atoms, 128 k-points, bands at 265 k-points, spin-polarised): 46 min on 16 vCPUs (Intel Xeon).", "Together these used 356 vCPU-hours."]}}